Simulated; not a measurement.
{"formula": "Sr3HgIn", "space_group": "Cmcm", "property": "plasma frequency and Fermi velocity", "method": {"name": "r²SCAN", "program": "The DFT code and BoltzTraP2 26.3.1", "known_error": "In our tests on 28 metals, its plasma frequencies missed the measured ones by 13% in the median and were mostly too high, most of all in the magnets Fe and FeSn, at 1.7 and 2.6 times the measured."}, "notes": ["BoltzTraP2 interpolated the bands from 13107 irreducible k-points. The sums over the Fermi surface are at 300 K, without spin–orbit coupling. The plasma frequency is Drude's, unscreened. All electrons are taken to have one mean free path λ, which isn't calculated. Correlations that make electrons heavier are left out."], "values": {"plasma_frequency_eV": 2.67, "rms_fermi_velocity_1e5_m_per_s": 3.98, "resistivity_times_mean_free_path_1e-16_ohm_m2": 30.1, "lowest_plasma_frequency_eV": 2.52, "highest_plasma_frequency_eV": 2.86, "resistivity_times_mean_free_path_along_best_axis_1e-16_ohm_m2": 28.5, "resistivity_times_mean_free_path_along_worst_axis_1e-16_ohm_m2": 33.1}, "structure": {"cell": {"a": 5.766, "b": 22.342, "c": 5.769}, "sites": [["Sr", "4c", 0, 0.0758, 0.25], ["Sr", "4c", 0, 0.2493, 0.25], ["Sr", "4c", 0, 0.4226, 0.25], ["Hg", "4c", 0, 0.6586, 0.25], ["In", "4c", 0, 0.8406, 0.25]], "relaxed_in": "r²SCAN", "starting_structure": "a calculated one from the Alexandria database"}, "ground_state": {"method": "r²SCAN", "program": "dft", "energy_above_hull_meV_per_atom": 14, "magnetic_order": "none"}, "notes_on_the_results": {"notes": ["The plasma frequency is 2.86 eV along b, 2.63 along c and 2.52 along a, with a root mean square of 2.67. On their own k-mesh, these sums have 0.64 states per eV and atom at the Fermi level.", "The resistivity times λ is 28.5 × 10⁻¹⁶ Ω m² along b, 29.1 along c and 33.1 along a, with a harmonic mean of 30.1."]}, "run_times": {"this_property": ["r²SCAN single point with band energies, 19 runs (10 atoms, 189 k-points): from 7 s (bands at 50 k-points) to 3.1 min (bands at 2,392 k-points) on 16 vCPUs, summing to 20 min.", "BoltzTraP2, band interpolation and Boltzmann transport, 5 runs (10 atoms, 9 bands): from 3 s (50 irreducible k-points) to 20 s (1,734 irreducible k-points) on 4 vCPUs (AMD EPYC), summing to 39 s.", "BoltzTraP2, band interpolation and Boltzmann transport, 2 runs (10 atoms, 9 bands): 77 s (4,784 irreducible k-points) and 9.1 min (13,107 irreducible k-points) on 32 vCPUs (AMD EPYC).", "Together these used 11 vCPU-hours."]}}